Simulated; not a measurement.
{"property": "adsorption energy", "adsorbate": "NMe3", "adsorbate_name": "trimethylamine", "adsorbate_formula": "C3H9N", "surface": "TiN(111), with a full layer of O in the places of the next N, and H on one O in three", "series": ["Adsorption of ammonia and the methylamines on TiN(111), with a full layer of O in the places of the next N, and H on one O in three, changing the number of methyl groups", "Adsorption of NMe3 on the metals, nitrides and oxides that meet in selective deposition, changing the surface", "Adsorption of NMe3 on TiN(111), changing how the surface is ended"], "definition": "The energy of the slab with one adsorbate, less those of the relaxed clean slab and the free adsorbate, so that a negative one means binding. It has no zero-point, thermal or spin–orbit term.", "method": "Plane-wave PAW DFT, with a dipole correction and Gaussian smearing of 0.2 eV, extrapolated to none. r²SCAN+rVV10 relaxed the slabs at a cutoff of 570 eV with a shifted 2×2 mesh, and their energies are single points with a shifted 3×3 mesh. rev-vdW-DF2 and vdW-DF2 each relaxed the lowest structure and its references again, with no search of its own (so a looser form may be lower in it) and with the slab scaled to its own lattice, at 510 eV (570 for vdW-DF2). The free adsorbate is in a box, at Γ with 0.01 eV of smearing, relaxed from a conformer that the learned potential OrbMol chose. The DFT code's cutoffs are the middle of a smooth edge, and its single points have its search for lower electronic states. The slab's runs have no spin.", "slab": "The slab was cut from the bulk crystal, with 7 atomic layers, of which 4 are Ti. The lowest 3 are held at the bulk's places. A held layer of O covers its back. Its cell has 48 Ti, 36 N, 24 O and 4 H, and one adsorbate on one side, which is 1.08 per nm².", "search": "The learned potential PET-MAD with D3 and another learned potential proposed poses from 240 starts and 48 further moves. DFT took a few steps in 8 trials, and went on to relax 3. The search was for the whole molecule, and didn't look for its reactions, whose products may lie much lower. Starts were put in contact, so a barrier may lie between the gas and a structure here.", "known_errors": "This sort of face wasn't checked against measurements. On others r²SCAN+rVV10 mostly bound small adsorbates too strongly, with mean errors of 23% for atoms, radicals and CO on bare metals, 31% for other molecules there and 41% on bare conducting compounds. Against the RPA on its own structures, on Cu, Ru, Mo and TiN, r²SCAN+rVV10 bound molecules more strongly by 0.42 eV on average (44%, in 38 cases), and atoms and radicals by 0.45 eV (12%, in 17). rev-vdW-DF2 did so by 21% and 13%. In 70 random cases, two searches that were at least as thorough as this one differed by over 0.05 eV in five (by up to 1.2 eV, or about 50%), and in a sixth only one of them found a minimum with the molecule whole. So a lower structure is missed in a few per cent or more. In 25 cases, 1.3 to 2 times the area moved the energy by 0.02 eV on average (1%), and 0.19 at most. On ten metallic faces two more held layers moved CO's and O's energies by 0.06 eV on average (2%), and by 0.13 at most.", "notes": ["The full, ordered layer is an idealised ending."], "adsorption_energy_eV": {"r²SCAN+rVV10": -1.14, "rev-vdW-DF2": -1.1, "vdW-DF2": null}, "why_null": {"vdW-DF2": "It didn't keep this form in that functional. It has become C3H10N (with H from the slab, with no bond to the surface). Within the slab 1 O–H bond opened."}, "agreement": "The 2 functionals agree on the sign. They span 0.04 eV, or 4% of r²SCAN+rVV10's value.", "log10_of_the_desorption_rate_per_s": {"about": "Only an estimate, which takes the binding energy for the barrier. Its prefactor of 1e16 per second is assumed, and could be off by two or three powers of ten. Each 0.1 eV of error in the energy is about another, and r²SCAN+rVV10 mostly binds too strongly, so the true rate is probably higher, and may lie outside the range. A reaction may come first.", "150 °C": {"r²SCAN+rVV10": 2, "range_over_the_functionals": [2, 3]}, "300 °C": {"r²SCAN+rVV10": 6, "range_over_the_functionals": [6, 6]}}, "in_r²SCAN+rVV10": {"geometry": {"about": "A bond here is a distance within 0.4 Å of the sum of two covalent radii, or 0.3 Å with H.", "binding": "Its N is bonded to 1 H of the surface. It donates 1 hydrogen bond.", "bonds_to_the_surface": {"adsorbate N (which had bonds to 3 C) to surface H (which had bonds to 1 O)": {"ang": [1.16], "bond_index_ICOBI": [0.52]}}, "hydrogen_bonds_ang": [{"adsorbate N–H···O": 1.31}], "height_of_its_lowest_N_over_the_outermost_O_ang": 2.44, "its_most_changed_bonds_free_and_adsorbed_ang": {"C–N": [[1.449, 1.473], [1.449, 1.473], [1.45, 1.473]], "C–H": [[1.106, 1.093], [1.106, 1.093], [1.106, 1.093], [1.091, 1.09]]}, "angles_free_and_adsorbed_deg": {"at its bonded N": [[110.8, 110.8, 110.8], [112.8, 112.8, 112.8]]}, "largest_move_in_the_slab_but_for_H_ang": {"O": 0.1}, "shortest_distance_to_its_periodic_images_ang": 6.73}, "parts_of_the_energy_eV": {"straining_the_slab": 1.53, "straining_the_adsorbate": 0.09, "joining_the_two_in_those_shapes": -2.76}, "rVV10's_term_within_the_whole_eV": -0.35, "bader_charges_e": {"net_on_the_adsorbate's_atoms": 0.24, "at_its_closest_bonds_before_and_after": {"adsorbate N (which had bonds to 3 C)": [-1.03, -1.09], "surface H (which had bonds to 1 O)": [0.61, 0.57]}}, "dipole_of_the_free_adsorbate_debye": 0.49, "work_function_clean_and_covered_eV": [3.53, 2.09], "other_relaxed_structures": [{"binding": "No atom of it is within bonding distance of the surface, and it has no ordinary hydrogen bond.", "energy_from_the_same_zero_eV": -0.37}], "structure": {"about": "In Å, from the slab's nearest atom, with z along the outward normal.", "cell_ang": [[10.347, 0.0, 0.0], [-5.174, 8.961, 0.0], [0.0, 0.0, 31.0]], "adsorbate": ["C -0.75 -1.20 1.56", "N 0.01 0.00 1.16", "C -0.66 1.25 1.56", "C 1.42 -0.05 1.56", "H -1.75 -1.14 1.14", "H -0.26 -2.07 1.13", "H -0.79 -1.27 2.65", "H -0.10 2.09 1.14", "H -0.69 1.32 2.65", "H -1.66 1.26 1.14", "H 1.87 -0.95 1.13", "H 1.51 -0.06 2.65", "H 1.93 0.81 1.13"], "nearest_atoms_of_the_slab": ["H 0.00 0.00 0.00", "O -0.01 0.00 -1.31", "O 2.57 -1.49 -1.30", "O -0.01 2.98 -1.30", "O 2.57 1.50 -1.30", "O -0.01 -2.97 -1.30", "O -2.59 -1.48 -1.30", "O -2.59 1.49 -1.30", "H 5.16 0.00 -0.24", "H -2.60 4.48 -0.24", "H -2.60 -4.48 -0.24", "Ti 0.87 1.53 -2.33", "Ti 0.88 -1.52 -2.33", "Ti -1.77 0.01 -2.33", "Ti 3.36 0.01 -2.35", "Ti -1.69 -2.91 -2.34", "Ti -1.69 2.92 -2.35"]}}, "as_the_other_functionals_relaxed_it": {"rev-vdW-DF2": {"lattice_longer_by_percent": 0.1, "bond_from_its_N_to_H_ang": 1.17}}, "orbital_levels_from_the_vacuum_eV": {"about": "An empty level within 1.2 eV of the vacuum is left out.", "r²SCAN+rVV10": {"free_adsorbate": {"highest_filled": -5.11}}}, "runs_below": "They are those on the slab with its adsorbate, and any that ran out of memory. The references' had like inputs, and are left out with their warnings. The first steps were stopped after six on purpose, which the DFT code can call a failure.", "run_times": ["relaxations with a learned potential, and not DFT (125 atoms): 33 s on one shared H100.", "search for poses with the learned potential PET-MAD-S 1.6.0 and D3 (125 atoms): 804 s on 16 vCPUs (Intel Xeon).", "r²SCAN+rVV10 first steps from several poses in the DFT code, 2 runs (125 atoms): 1,073 to 1,204 s each on 8 vCPUs (AMD EPYC, Intel Xeon).", "r²SCAN+rVV10 relaxation, 2 runs (125 atoms): 597 to 1,002 s each on 8 vCPUs (AMD EPYC).", "run in the DFT code that needed more memory, 2 runs: 444 to 735 s each on 8 vCPUs (AMD EPYC).", "r²SCAN+rVV10 single point (125 atoms): 593 s on 16 vCPUs (AMD EPYC).", "r²SCAN+rVV10 single point, 2 runs (125 atoms): 595 to 612 s each on 8 vCPUs (AMD EPYC).", "rev-vdW-DF2 relaxation (125 atoms): 253 s on 8 vCPUs (AMD EPYC).", "rev-vdW-DF2 single point (125 atoms): 108 s on 8 vCPUs (AMD EPYC).", "vdW-DF2 relaxation (125 atoms): 430 s on 8 vCPUs (AMD EPYC).", "vdW-DF2 single point (125 atoms): 106 s on 16 vCPUs (AMD EPYC)."]}